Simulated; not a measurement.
{"formula": "La4AgSn8", "space_group": "Pmm2", "property": "Bader charges", "method": {"name": "r²SCAN, with Bader's analysis of the density", "program": "our DFT code", "known_error": "In our tests on over 100 crystals, our DFT code's and VASP's mean charges of an element differed by 0.01 e in the median, and by about 0.3 e at most, in perchlorates, where our DFT code's match a calculation with all the electrons."}, "notes": ["Sites are numbered by element in the order of the structure's list, and are given only where an element's atoms differ by 0.05 e or more.", "A Bader charge is not an oxidation state: in a salt it's usually smaller, and in an alloy it also counts how the atoms share the space.", "Our own script averages the atoms' charges, and gives any maximum of the density on a bond between two like atoms of a non-metal or metalloid to those atoms.", "Electrons between the atoms, as in an electride, count as an atom's unless the density has a maximum there.", "The values leave out spin–orbit coupling."], "structure": {"cell": {"a": 4.458, "b": 4.558, "c": 18.633}, "sites": [["La", "1a", 0, 0, 0], ["La", "1b", 0, 0.5, 0.485], ["La", "1c", 0.5, 0, 0.2046], ["La", "1d", 0.5, 0.5, 0.6964], ["Ag", "1a", 0, 0, 0.7711], ["Sn", "1a", 0, 0, 0.3485], ["Sn", "1a", 0, 0, 0.6278], ["Sn", "1b", 0, 0.5, 0.1555], ["Sn", "1b", 0, 0.5, 0.8614], ["Sn", "1c", 0.5, 0, 0.5301], ["Sn", "1c", 0.5, 0, 0.8614], ["Sn", "1d", 0.5, 0.5, 0.0547], ["Sn", "1d", 0.5, 0.5, 0.3411]], "relaxed_in": "r²SCAN", "starting_structure": "a calculated one from the Alexandria database"}, "values": {"mean_charges_e": {"La": 1.42, "Ag": -0.67, "Sn": -0.63}, "charges_of_unlike_sites_e": {"La1": 1.43, "La2": 1.37, "La3": 1.39, "La4": 1.5, "Sn1": -0.55, "Sn2": -0.86, "Sn3": -0.82, "Sn4": -0.33, "Sn5": -0.7, "Sn6": -0.32, "Sn7": -0.9, "Sn8": -0.55}, "mean_basin_volumes_Å3": {"La": 24.6, "Ag": 22.9, "Sn": 32.1}}, "ground_state": {"method": "r²SCAN", "program": "our DFT code", "energy_above_hull_meV_per_atom": 24, "magnetic_order": "none"}, "run_times": {"this_property": ["Our DFT code, r²SCAN single point with Bader charges (13 atoms, 252 k-points): 23 s on 16 vCPUs (AMD EPYC)."]}}